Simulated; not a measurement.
{"formula": "GeAsP", "space_group": "C2", "property": "band gap", "method": {"name": "HSE06, without phonons or spin–orbit coupling, but for the values that name the coupling", "program": "dft", "known_error": "In our tests on 150 semiconductors to which it gave 1 to 4 eV, HSE06 missed the measured gap by 0.3 eV on average, and was up to about 1 eV too narrow in ionic ones."}, "notes": ["HSE06's band edges were sought on its k-mesh, at points where the ground state's bands lie at or near their edges, and where its own levels pointed to a narrower gap. So a place that symmetry doesn't fix is usually taken from those bands, and is only rough.", "Coordinates of k are in the reciprocal axes of the conventional cell."], "values": {"band_gap_eV": 2.13, "gap_type": "indirect", "valence_top_at": "near k = (0.4, 0, −0.43)", "conduction_bottom_at": "near k = (0.31, 0.23, −0.24)", "least_direct_gap_eV": 2.38, "least_direct_gap_at": "near k = (0.4, 0, −0.43)", "band_gap_with_spin_orbit_eV": 2.11}, "structure": {"cell": {"a": 12.807, "b": 5.036, "c": 5.041, "beta": 110.36}, "sites": [["Ge", "4c", 0.2499, 0, 0.246], ["As", "4c", 0.1217, 0.6594, 0.2969], ["P", "4c", 0.1329, 0.3314, 0.9783]], "relaxed_in": "r²SCAN+rVV10", "starting_structure": "a calculated one from the Alexandria database"}, "ground_state": {"method": "r²SCAN+rVV10", "program": "dft", "energy_above_hull_meV_per_atom": 60, "band_gap_eV": 1.67, "magnetic_order": "none"}, "notes_on_the_results": {"notes": ["The gap with spin–orbit coupling is HSE06's, less the 0.02 eV that the coupling takes from the gap in r²SCAN on this structure."]}, "run_times": {"this_property": ["HSE06 single point with band energies (6 atoms, 60 k-points, bands at 11 k-points): 20 s on 16 vCPUs (AMD EPYC).", "r²SCAN single point, 2 runs (6 atoms): 7 s (60 k-points) and 13 s (243 k-points) on 4 vCPUs (AMD EPYC).", "r²SCAN single point with band energies, 3 runs (6 atoms, 60 k-points): from 10 s (bands at 51 k-points) to 16 s (bands at 114 k-points) on 4 vCPUs (AMD EPYC), summing to 38 s.", "r²SCAN+SOC single point with band energies (6 atoms, 60 k-points, with a search for the band edges over many further k-points): 19 s on 16 vCPUs (AMD EPYC).", "Together these used 14 vCPU-minutes.", "Of these, the runs added for a study of the band edges with spin–orbit coupling (methods run: r²SCAN, r²SCAN+SOC) used 8.9 vCPU-minutes.", "A calculation may also rest on runs that weren't added for it."]}}